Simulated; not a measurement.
{"formula": "Mg3Ir4Ga4", "space_group": "Immm", "property": "optical response and colour of a metal", "method": {"name": "r²SCAN", "program": "dft", "known_error": "In our tests on 21 metals, its reflectance near 633 nm missed the measured one by 4 percentage points in the median, but by 19 to 28 in copper, TiN and AuAl₂, and in an earlier test by 38 in VN."}, "notes": ["The spectrum is that of independent particles, without local fields or spin–orbit coupling. The free electrons' damping isn't calculated, but taken as 0.1 eV. The transitions between bands are smeared by 0.1 eV, and their lifetimes, which would smooth peaks and dips, are left out.", "A reflectance is a flat surface's at normal incidence, and the colour is that of its mirror reflection in daylight. They and ε are means over polarisations. The film is free-standing and has that mean ε, and the sunlight is AM1.5G. The sphere is far smaller than the wavelength, and a value for a range is a mean over photon energy.", "The lowest plasmon is taken as the first energy at which ε₁ rises through zero with an ε₂ under 2, or under 5 if that zero is sharp. The strongest peak of energy loss can lie far higher. Over 8 eV ε₁ often grazes zero, so the plasmon can be many eV wide, and another zero could have counted. Its energy hasn't been tested against measurement."], "values": {"unscreened_plasma_energy_of_free_electrons_eV": 4.12, "least_unscreened_plasma_energy_over_polarisations_eV": 3.71, "polarisation_of_plasmon_and_onset": "along b", "lowest_plasmon_eV": 18.01, "interband_onset_eV": null, "reflectance_percent": {"450 nm": 54, "550 nm": 56, "633 nm": 57, "650 nm": 57}, "permittivity_at_633_nm": {"ε1": 0.06, "ε2": 20}, "interband_ε2": {"0.5 eV": 60, "0.75 eV": 46, "1 eV": 39, "1.25 eV": 32, "1.5 eV": 25, "2 eV": 20, "3 eV": 13, "5 eV": 7.5}, "colour_CIELAB": {"L*": 80, "a*": -1, "b*": 2, "C*": 2}, "sunlight_absorbed_by_an_opaque_piece_percent": 41, "daylight_through_a_10_nm_film_percent": 23, "width_of_hyperbolic_range_eV": 0.0, "absorption_of_a_small_sphere_in_water_um2_per_um3": {"400 to 700 nm": 14, "700 to 1350 nm": 5.0}, "mean_interband_ε2_from_800_to_2500_nm": 39}, "structure": {"cell": {"a": 3.019, "b": 7.965, "c": 14.62}, "sites": [["Mg", "2a", 0, 0, 0], ["Mg", "4j", 0.5, 0, 0.4019], ["Ir", "4h", 0, 0.2182, 0.5], ["Ir", "4i", 0, 0, 0.2483], ["Ga", "8l", 0, 0.3003, 0.3375]], "relaxed_in": "r²SCAN", "starting_structure": "a calculated one from the Alexandria database"}, "ground_state": {"method": "r²SCAN", "program": "dft", "energy_above_hull_meV_per_atom": 86, "magnetic_order": "none"}, "notes_on_the_results": {"notes": ["The free electrons' plasma energy is 4.12 eV (4.2 along a, 4.4 along b and 3.7 along c). The plasmon is given for light polarised along b, where the crystal conducts best. That polarisation's ε₁ first rises through zero at 1.02 eV, but with an ε₂ of 29 that is too damped to count as a plasmon. The lowest zero that is sharp, or has little loss, is the plasmon at 18.01 eV.", "For light polarised along b, the ε₂ of the transitions between bands is already over 1 at 0.3 eV, the lowest energy that is looked at, so no onset is given. A clear window, in which it stays under 1 just above the plasmon, is looked for only where the plasmon lies under 5 eV.", "At 633 nm, by axis, ε is 8.4 + 16i along a, 6.4 + 25i along b and −15 + 18i along c. Depending on the polarisation, it reflects 45% along a, 54% along b and 71% along c, a contrast of 26 points.", "The absorption of a small sphere of it in water has no strong, clear peak between 0.5 and 5 eV, but rises to 60 μm² per μm³ by 5 eV. The sphere's plasmon needs ε₁ near −3.5 and a small ε₂.", "From 1.01 eV to 3.64 eV, ε₁ is negative for one polarisation and positive for another, and that is the widest of several such stretches. But to count as hyperbolic it has to be larger in size than ε₂ in both, and no such range is 0.05 eV wide. Within that stretch it comes nearest at 1.52 eV, where ε is 10 + 15i along a, −1.7 + 24i along b and −25 + 37i along c."]}, "run_times": {"this_property": ["r²SCAN single point with independent-particle optics (11 atoms, 320 k-points, 160-point k-mesh for the optics, 151 bands, k·p interpolation between the k-points): 92 s on 4 vCPUs (AMD EPYC)."]}}